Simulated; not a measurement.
{"formula": "MnPd3Cu4", "space_group": "I4/mmm", "property": "magnetocrystalline anisotropy and orbital moments", "method": {"name": "r²SCAN with spin–orbit coupling, in the projected form, by second variation, summed by tetrahedra", "program": "dft", "known_error": "On 20 ferromagnetic metals in our tests, given their measured structures and orders, it had the measured easy direction for 16 and the anisotropy constant within a factor of two for 10, but another order can reverse its sign. r²SCAN has no unique form for spins that can tilt. On 60 random magnets with small cells, in the DFT code but with smearing, older PAW data and coarser k-meshes, the spin–orbit part in its multicollinear form, which we trust less, differed from the projected form's by a median of 21%, and had the other sign for 6. In the projected form, second variation came within 10% of self-consistent runs for 56 of the 58 of those that had both."}, "notes": ["These values belong to the calculated collinear order, which may well not be the real one, and another order would have others.", "The anisotropy is for 0 K, and includes the dipolar energy. We haven't tested the orbital moments against measurements.", "An element's sites are numbered as they come in the structure.", "The remaining notes are on the crystal's structure and ground state.", "r²SCAN can give a metal moments that are too large, or that the real one lacks, and can choose the wrong order."], "caution": "The crystal's structure or ground state is in some doubt; see the notes after the results.", "structure": {"cell": {"a": 3.887, "c": 14.038}, "sites": [["Mn", "2a", 0, 0, 0], ["Pd", "2b", 0, 0, 0.5], ["Pd", "4e", 0, 0, 0.2506], ["Cu", "8g", 0, 0.5, 0.126]], "relaxed_in": "r²SCAN", "starting_structure": "a calculated one from the Alexandria database"}, "values": {"anisotropy_constant_MJ_per_m3": -0.033, "anisotropy_energy_meV_per_magnetic_atom": -0.022, "easy_plane_at_right_angles_to": "c", "direction_is_clear_of_the_k_point_error": false, "orbital_moments_μB": {"spins along c": {"Mn": 0.01, "Pd1": 0.012, "Pd2": 0.003, "Cu": 0.005}, "spins along a": {"Mn": 0.011, "Pd1": 0.013, "Pd2": 0.005, "Cu": 0.005}}}, "ground_state": {"method": "r²SCAN", "program": "dft", "energy_above_hull_meV_per_atom": 64, "magnetic_order": "antiferromagnetic", "kind_of_order_is_decided_in_this_method": false}, "notes_on_the_results": {"notes": ["In the calculated order, spins are parallel out to 5.50 Å, and opposed in all of the Mn–Mn pairs at 7.54 Å and in none at 7.77 Å. The real crystal's pattern can be another.", "Spin–orbit coupling is added to the collinear state by second variation. In r²SCAN the spin moments within atomic spheres are Mn ±4.12, Pd1 ±0.15, Cu ±0.06 μB.", "The spins come out lying in the plane at right angles to c. Along c they cost 0.0217 meV per magnetic atom more, so K = −0.0328 MJ/m³, to within about 0.0305 from the k-points and how they are summed. K is too near its error, so which direction is easier isn't settled.", "In meV per magnetic atom, the energy along a less that along c is made of +0.098 from spin–orbit coupling in second variation with smearing, +0.008 from removing the smearing and −0.128 from the dipolar fields between the atoms (without a sample's shape). Half the change in each element's spin–orbit energy is Mn +0.071, Pd +0.034, Cu −0.012. That splits what two elements cause together equally between them, and would add up to the first part if second order were exact.", "Orbital moments are means over a site's atoms, projected on orthogonalised (Löwdin) atomic orbitals, in second variation, and positive where parallel to the atom's spin.", "The dipolar part is summed over the spin density of the run without spin–orbit coupling. It leaves out each atom's field on itself, taking an atom to be all the points that lie nearest to it. With touching spheres as the atoms, it would be −0.127 meV per magnetic atom, in place of −0.128.", "In its projected form, r²SCAN sees the spin density only along the direction that is being tested, so a tilt of the spins away from that direction has no exchange field.", "The finest k-mesh has 1,600 points. The directions' energies are summed on it by tetrahedra, which have no smearing but converge more slowly with the k-mesh. The density, the spin and orbital moments and the elements' shares have a Gaussian smearing of 0.1 eV. The PAW data and the cutoff, of 528 eV, are the defaults of the DFT code.", "The remaining notes are on the crystal's structure and ground state.", "Another structure of this formula, one from Alexandria in space group Immm, lies 48 meV per atom below the crystal.", "The magnetic order is undecided, since the lowest states are too close to rank with confidence."]}, "run_times": {"this_property": ["r²SCAN single point (16 atoms, 200 k-points, spin-polarised): 20 s on 8 vCPUs (Intel Xeon).", "NumPy and SciPy, dipolar sum over the spin density: 4 s on 8 vCPUs (Intel Xeon).", "r²SCAN single point with force-theorem magnetic anisotropy, continued from the converged state (16 atoms, 200 k-points, 1,600-point k-mesh for the non-self-consistent bands, spin-polarised): 3.8 min on 8 vCPUs (Intel Xeon).", "Together these used 33 vCPU-minutes."]}}